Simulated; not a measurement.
{"formula": "TiC0.233N0.767", "space_group": "Fm-3m", "property": "random alloy", "of": {"alloy": "TiC1-xNx", "x": 0.767}, "method": {"name": "r²SCAN on a special quasirandom cell of 60 atoms, at 0 K and without the entropy of mixing", "program": "The DFT code, and icet 4.0 for the arrangement", "known_error": "We have no test on such alloys, and in our tests on six alloys of two metals, the mixing energy missed the measured or fitted one by 17 meV per atom on average, and by 48 in Cu–Au."}, "notes": ["Neither end member was found to have moments, and the cell was calculated without spin.", "The distances are means over each shared site's 6 nearest atoms.", "The formation energy is relative to ω-Ti (lower in r²SCAN than its usual form), graphite and N₂ molecules.", "Our list of phases has no other structure of this formula, so none was compared."], "structure": {"cell": {"a": 4.254}, "sites": [["Ti", "4a", 0, 0, 0], [{"C": 0.233, "N": 0.767}, "4b", 0.5, 0.5, 0.5]], "relaxed_in": "r²SCAN", "starting_structure": "one between the relaxed TiC and TiN, both begun in the structure of TiC, which is a measured one from the Crystallography Open Database"}, "values": {"mixing_energy_meV_per_atom": -22.1, "interaction_parameter_eV_per_shared_site": -0.247, "formation_energy_eV_per_atom": -1.74, "density_g_per_cm3": 5.3, "volume_Å3_per_atom": 9.62, "volume_above_vegards_law_percent": 0.0, "mean_nearest_neighbour_distances_Å": {"Ti–C": 2.12, "Ti–N": 2.13}}, "ground_state": {"method": "r²SCAN", "program": "dft", "energy_above_hull_meV_per_atom": 6}, "notes_on_the_results": {"notes": ["Among measured and predicted phases the hull is of Ti6CN5 (C2/m) and Ti3CN2 (Immm), and lies 28 meV per atom below the end members in this structure, from which the mixing energy is taken.", "The mixing energy takes the end members on the cell's own k-points, and would be −22.7 meV per atom with them on their usual meshes. In our tests on small cells of metals, the k-points left errors of up to 4 meV per atom in the mixing energy.", "The structure is the supercell's average, in TiC's symmetry, and the atoms lie up to 0.03 Å from its sites. A learned potential took the relaxation's first steps, and DFT finished it."]}, "run_times": {"this_property": ["r²SCAN single point, 10 runs (2 atoms): from 1 s (14×14×14 k-mesh, light settings) to 16 s (5,400 k-points) on 4 vCPUs, summing to 57 s.", "r²SCAN single point (60 atoms, 180 k-points): 3.6 min on 16 vCPUs (AMD EPYC).", "r²SCAN relaxation, 4 runs (2 atoms): from 4 s (16×16×16 k-mesh, 4 steps) to 8 s (17×17×17 k-mesh, 4 steps) on 4 vCPUs, summing to 24 s.", "r²SCAN relaxation (60 atoms, 80 k-points, 7 steps): 9.4 min on 16 vCPUs (AMD EPYC).", "r²SCAN single point with band energies, 2 runs (2 atoms, 13×13×13 k-mesh): 2 s (bands at 298 k-points) and 2 s (bands at 332 k-points) on 4 vCPUs (Intel Xeon).", "The learned potential PET-MAD, first guess at the structure, which DFT may not use (2 atoms): 9 s on 4 vCPUs (Intel Xeon).", "The learned potential PET-MAD, relaxations of the shaken end members, with the choice of their supercell (60 atoms): 44 s on 4 vCPUs (AMD EPYC).", "icet and the learned potential PET-MAD, search for a special quasirandom structure, and its relaxation to start DFT from (60 atoms): 26 s on 4 vCPUs (AMD EPYC).", "Together these used 3.6 vCPU-hours.", "Its runs, timed or not, include those on its pure end members."]}}